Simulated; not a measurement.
{"formula": "Sb2Te3", "space_group": "R-3m", "property": "point defect", "of": {"defect": "interstitial Fe"}, "method": {"name": "r²SCAN+rVV10 supercell at one k-point, searched from several starting structures in PBEsol, corrected for its size, and set against HSE06's band edges, with the energies of the states that are stable or nearly so from a larger supercell of 95 atoms", "program": "VASP 6.6.1, with our DFT code for the band edges and the permittivity, and pydefect 0.10.1 for the correction", "known_error": "Twenty-nine levels of Ti to Cu, nearly all in tetrahedral semiconductors, were 0.2 eV from measured ones on average, but both in gaps of over 3.5 eV were 0.8 too high; formation energies were 0.5 eV off for Schottky and Frenkel pairs, nearly all in halides, and a like calculation of neutral oxygen vacancies was 0.8 eV off; those tests had no larger supercell. This method failed a later check on impurities in Ge, which was that check's only host with a gap under 1 eV. It missed 7 of 21 measured levels, and we allowed at most a fifth. With each missed one put at a band edge, it was off by 24% of the gap on average, and a guess of mid-gap by 23%. That leaves out 9 more, which it hadn't settled or hadn't been run for."}, "notes": ["The remaining notes are on the crystal's structure and ground state.", "The ground state's two gaps alone don't show whether spin–orbit coupling has inverted the bands.", "Without spin–orbit coupling, a narrow gap in r²SCAN+rVV10 of a compound of Sb, Te, Hg or Tl can be too wide as well as too narrow.", "With spin–orbit coupling a gap in r²SCAN+rVV10 is usually too narrow, unless the bands are inverted, so it needn't be nearer the real one than the gap without."], "caution": "Some of these results are doubtful; see the notes after them.", "values": {"host_band_gap_eV": 0.43, "stable_charges": [2, 1, 0], "further_charges_may_be_stable": true, "transition_levels": [{"charges": "+2/+1", "above_valence_band_eV": 0.1, "below_conduction_band_eV": 0.33}, {"charges": "+1/0", "above_valence_band_eV": 0.38, "below_conduction_band_eV": 0.06}], "formation_energy_with_fermi_level_at_valence_band_top_eV": {"+3": 1.24, "+2": 1.12, "+1": 1.22, "0": 1.6}, "formation_energy_with_fermi_level_in_mid_gap_eV": 1.44, "growth_for_these_energies": {"favours_the_defect": "most", "chemical_potentials_from_elements_at_0_K_eV": {"Fe": 0.0}, "in_equilibrium_with": ["elemental Fe"]}, "unpaired_electrons": {"+2": 4, "+1": 3, "0": 2}}, "structure": {"cell": {"a": 4.284, "c": 30.999}, "sites": [["Sb", "6c", 0, 0, 0.3971], ["Te", "3a", 0, 0, 0], ["Te", "6c", 0, 0, 0.2148]], "relaxed_in": "r²SCAN+rVV10", "starting_structure": "a measured one from the Crystallography Open Database"}, "ground_state": {"method": "r²SCAN+rVV10", "program": "our DFT code", "energy_above_hull_meV_per_atom": 0, "magnetic_order": "none"}, "notes_on_the_results": {"notes": ["Charges from +4 to 0 were calculated, in a supercell of 50 atoms whose images lie 11.3 Å apart. There, at one mean-value k-point, away from Γ, VASP relaxed 38 defect structures with PBEsol, and then, with r²SCAN+rVV10, the best at each charge that the defect held. A relaxation stops, often at its first step in the second functional, once it is predicted to gain under 4 meV more in the first or 8 meV in the second, and that gain is counted. One that runs out of steps may have up to 50 meV left. The size correction (after Kumagai and Oba) uses a static permittivity of 26 to over 200 by axis, from our DFT code's perturbation theory with r²SCAN. That functional gives this crystal a direct gap of only 0.31 eV, so the permittivity is a rough one, from a coarse k-mesh that avoids the points of high symmetry.", "Aligned by the mean electrostatic potential, HSE06's valence-band top lies 0.12 eV below r²SCAN+rVV10's, and its conduction-band bottom 0.04 eV above r²SCAN+rVV10's, whose gap is 0.28 eV with the supercell's settings. These values leave out spin–orbit coupling, which narrows the ground state's gap by 0.20 eV. Unless it is said below, a deep level stays put while those edges move, so its depth changes by that edge's shift.", "With r²SCAN+rVV10, VASP also relaxed the states that are stable or nearly so in a larger supercell, of 95 atoms whose images lie 14.9 Å apart, and corrected them likewise. That changed their energies by +0.09 eV at +3, +0.04 eV at +2, +0.16 eV at +1 and +0.13 eV at 0. The results include those changes, while the structures and any other state's energy are the first cell's. Counting from the valence-band top, the first cell alone gave (+1/0) at 0.40 eV. A still larger cell might move (+2/+1) and the formation energy by up to as much again, either way.", "At a charge of +2, with four unpaired electrons and 88% of the atoms' spin on one Fe, it has 6 Te at 2.74 to 3.10 Å and 1 Sb at 2.86 Å. At a charge of +1, with three unpaired electrons and 93% of the atoms' spin on one Fe, it has 6 Te at 2.77 to 3.08 Å and 1 Sb at 2.78 Å. At a charge of 0, with two unpaired electrons and 83% of the atoms' spin on one Fe, it has 4 Te at 2.44 to 2.88 Å and 3 Sb at 2.62 to 2.66 Å.", "Where Fe has a partly filled d or f shell, its levels are less sure, since r²SCAN misplaces such a shell. No run was made at a negative charge, since the search stops where PBEsol shows no level of the defect's own for more electrons, so such a state isn't ruled out. That near the valence-band top, and at so high a charge, (+2/+1) may not lie in the gap at all, given the error of the correction for the cell's size.", "At a charge of +3, where it isn't stable, the last carriers may be the band's own, which only so small a cell holds near the defect. The level (+2/+1) lies inside r²SCAN's own valence band, and would leave the gap if it moved with that edge to HSE06's. Only its likeliest places were calculated, so a lower one may have been missed. Only the nearest neighbours are listed, so longer bonds may be left out.", "This defect has settled charges or levels only in r²SCAN+rVV10, so no other functional confirms them.", "The remaining notes are on the crystal's structure and ground state.", "Learned potentials relaxed some other structures of this formula and put them higher, and DFT didn't calculate them, so one may still be lower."]}, "run_times": {"this_property": ["Our DFT code, r²SCAN single point, 2 runs (5 atoms): 3 s (64 k-points) and 5 s (338 k-points) on 4 vCPUs (AMD EPYC 9R45).", "Our DFT code, r²SCAN single point with band energies (5 atoms, 169 k-points, bands at 88 k-points): 3 s on 16 vCPUs (Intel Xeon).", "Our DFT code, r²SCAN single point with band energies, 4 runs (5 atoms): from 3 s (121 k-points, bands at 4 k-points) to 5 s (169 k-points, bands at 23 k-points) on 4 vCPUs, summing to 16 s.", "Our DFT code, HSE06 single point with band energies (5 atoms, 100 k-points, bands at 8 k-points): 64 s on 16 vCPUs (AMD EPYC).", "Our DFT code, r²SCAN DFPT permittivity and Born charges with their ground state (5 atoms, 50 k-points): 73 s on 4 vCPUs (AMD EPYC).", "Our DFT code, r²SCAN DFPT Γ-point phonons with their ground state (5 atoms, 50 k-points): 2.5 min on 4 vCPUs (AMD EPYC).", "pydefect, finite-size charge corrections, 39 runs: 2 to 5 s each on 4 vCPUs (AMD EPYC), summing to 1.8 min.", "Its runs, timed or not, include those on the perfect crystal, and any on an element, but not those behind its hull of competing phases."]}}